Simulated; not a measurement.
{"formula": "C6H18N2O10Te2V2", "space_group": "P2_1/c", "property": "orbital make-up of the electronic states", "method": {"name": "r²SCAN+U+rVV10 (U = 1 eV on V), with Löwdin's projections of the states", "program": "our DFT code", "known_error": "In our tests on eleven compounds of Cr to Ni, VASP's U, which acts on other orbitals than our DFT code's, gave the d states 1 to 9 points more of the valence edge, in one made the lowest empty state another band's, and moved the d states' centre up by up to 0.4 eV and the anion's p down by up to 0.6 in the five where those were compared, while another choice of orbitals often changes a share by 10 to 60% of itself."}, "notes": ["Our DFT code projects the states on free atoms' orbitals, made orthogonal by Löwdin's method, and our own script averages over energy, so counts and shares are approximate.", "A shell's centre is the mean energy of the middle 80% of its filled states, over all its element's atoms, and its marks are the means around their 10% and 90% points. Its count includes its share of the bonds, so a formally empty shell has one too.", "Energies are from the valence-band top, and states are counted down to −12 eV, or −17 for Te 5s. A shell may have gaps between its marks, so its centre is a mean and needn't be a level. Weight in a distant band can pull a mark far out, and the centre too.", "The U lowers the filled states of the shell that it acts on and raises the empty ones, so these figures depend on its size.", "The shares of the highest filled and the lowest empty state are means over any states that are degenerate with them. Those within 0.3 eV can differ, since a flatter band nearby can outweigh that state.", "The rest of the states lies in shells that aren't named, such as most elements' outer s, or in no orbital, as between the atoms. Most metals' empty p shells aren't projected on, so their neighbours' counts and shares take in part of that weight.", "These states are calculated without spin–orbit coupling, which would split Te 5p.", "The remaining notes are on the crystal's structure and ground state.", "In our tests on oxides, the gap in r²SCAN with a U missed measured ones by 0.5 eV on average, and was about as often too wide as too narrow."], "caution": "Some of these results are doubtful; see the notes after them.", "values": {"filled_shells": {"N 2p": {"electrons_per_atom": 3.0, "centre_eV": -6.63, "lower_mark_eV": -10.2, "upper_mark_eV": -3.4}, "H 1s": {"electrons_per_atom": 0.6, "centre_eV": -5.23, "lower_mark_eV": -9.8, "upper_mark_eV": -3.4}, "V 3d": {"electrons_per_atom": 2.9, "centre_eV": -2.82, "lower_mark_eV": -4.7, "upper_mark_eV": -1.5}, "C 2p": {"electrons_per_atom": 3.1, "centre_eV": -5.03, "lower_mark_eV": -8.0, "upper_mark_eV": -3.2}, "O 2p": {"electrons_per_atom": 4.9, "centre_eV": -2.19, "lower_mark_eV": -4.9, "upper_mark_eV": -0.5}, "Te 5s": {"electrons_per_atom": 1.4, "centre_eV": -7.73, "lower_mark_eV": -9.9, "upper_mark_eV": -0.6}, "Te 5p": {"electrons_per_atom": 1.8, "centre_eV": -4.06, "lower_mark_eV": -5.6, "upper_mark_eV": -0.8}}, "shares_within_0.3_eV_of_the_valence_band_top_percent": {"O 2p": 76, "Te 5s": 10, "Te 5p": 9, "V 3d": 2, "C 2p": 1, "the rest": 3}, "shares_within_0.3_eV_of_the_conduction_band_bottom_percent": {"V 3d": 68, "O 2p": 20, "Te 5p": 7, "the rest": 4}, "shares_of_the_highest_filled_state_percent": {"O 2p": 76, "Te 5s": 10, "Te 5p": 9, "V 3d": 1, "C 2p": 1, "the rest": 2}, "shares_of_the_lowest_empty_state_percent": {"V 3d": 70, "O 2p": 18, "Te 5p": 7, "the rest": 4}}, "structure": {"cell": {"a": 10.643, "b": 6.308, "c": 11.423, "beta": 104.9}, "sites": [["N", "4e", 0.1483, 0.1722, 0.006], ["H", "4e", 0.0105, 0.6857, 0.4161], ["H", "4e", 0.0196, 0.0948, 0.412], ["H", "4e", 0.0589, 0.2032, 0.819], ["H", "4e", 0.0949, 0.5359, 0.6251], ["H", "4e", 0.1769, 0.0976, 0.383], ["H", "4e", 0.1734, 0.0715, 0.629], ["H", "4e", 0.2116, 0.0606, 0.9848], ["H", "4e", 0.2674, 0.196, 0.183], ["H", "4e", 0.3113, 0.1356, 0.5741], ["V", "4e", 0.317, 0.7085, 0.3247], ["C", "4e", 0.0444, 0.0644, 0.0499], ["C", "4e", 0.0972, 0.1948, 0.3965], ["C", "4e", 0.2312, 0.1996, 0.6058], ["O", "4e", 0.1634, 0.6491, 0.302], ["O", "4e", 0.3096, 0.6831, 0.6677], ["O", "4e", 0.354, 0.5793, 0.9109], ["O", "4e", 0.3686, 0.5155, 0.4726], ["O", "4e", 0.4615, 0.545, 0.2889], ["Te", "4e", 0.461, 0.6828, 0.6085]], "relaxed_in": "r²SCAN+U+rVV10 (U = 1 eV on V)", "starting_structure": "a measured one from the Crystallography Open Database"}, "ground_state": {"method": "r²SCAN+U+rVV10", "program": "our DFT code", "energy_above_hull_meV_per_atom": 208, "magnetic_order": "none"}, "notes_on_the_results": {"notes": ["What a shell has below the lowest energy that is counted, as in the 2s bands of N, O and F, is left out, so its count can be short. That limit may run through a band here, so the marks and centres of N 2p may depend on it."]}, "run_times": {"this_property": ["Our DFT code, r²SCAN+U+rVV10 single point with density of states (80 atoms, 36 k-points, 270-point k-mesh for the density of states): 4.5 min on 16 vCPUs (AMD EPYC)."]}}